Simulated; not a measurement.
{"formula": "CuMgPdF6", "space_group": "P4_2nm", "property": "phonon spectrum", "method": {"name": "harmonic phonons by finite displacements in r²SCAN", "program": "Our DFT code for the forces and phonopy 4.13 for the interpolation, with our own scripts for the force constants and sums", "known_error": "In our tests of r²SCAN, 11 of 136 crystals with a measured structure had an imaginary mode, and in 7 crystals whose lowest mode was at 20i to 73i cm⁻¹, VASP's lay within 9 cm⁻¹ of it."}, "notes": ["The force constants are from frozen waves at 6 distinct wavevectors, on a superlattice that is at least 9 Å across.", "The LO–TO splitting is from Born charges and ε∞ found by perturbation theory in our DFT code with PBEsol+U, on the crystal as relaxed in PBEsol+U, with a U of 7 eV on Cu and 3.5 eV on Pd, so the longitudinal modes and the highest frequency are less sure than the rest.", "The optical frequencies at Γ are without the shift of the longitudinal modes.", "The zone's boundary is listed only where a wave doubles the cell.", "The dispersion's lines are in the reciprocal axes of the conventional cell, and run from Γ up to the wave that doubles the primitive cell. A point with * is interpolated, which is least sure for the lowest branches, and can make a real mode imaginary. At ζ = 0 the longitudinal modes have their shift for that direction. On a superlattice under 10 Å across, a low mode with * can be off by half or more, as one was in our test of HfVGe.", "A negative frequency is an imaginary one.", "The remaining notes are on the crystal's structure and ground state.", "r²SCAN can choose the wrong magnetic order, or give one to a crystal that really has none."], "caution": "Some of these results are doubtful; see the notes after them.", "values": {"has_imaginary_modes": true, "most_imaginary_frequency_cm-1": -43, "most_imaginary_at": "Z", "highest_frequency_cm-1": 551, "optical_frequencies_at_gamma_cm-1": [-18, -18, 52, 98, 98, 119, 127, 127, 136, 146, 170, 170, 177, 177, 179, 187, 199, 199, 209, 209, 210, 240, 244, 245, 283, 283, 286, 287, 287, 305, 305, 323, 331, 331, 348, 352, 359, 379, 392, 407, 407, 412, 416, 416, 447, 456, 456, 468, 484, 512, 525], "highest_longitudinal_frequency_at_gamma_cm-1": 551, "frequencies_at_zone_boundary_cm-1": {"Z": [-43, -43, 47, 47, 82, 82, 95, 95, 100, 100, 128, 128, 162, 162, 172, 172, 177, 177, 180, 180, 208, 208, 209, 209, 243, 243, 278, 278, 278, 278, 288, 288, 306, 306, 331, 331, 344, 344, 363, 363, 397, 397, 407, 407, 416, 416, 456, 456, 459, 459, 482, 482, 524, 524], "A": [-34, -34, 77, 77, 95, 95, 106, 106, 123, 124, 125, 134, 151, 151, 158, 169, 170, 171, 174, 174, 179, 182, 211, 211, 229, 229, 269, 273, 284, 284, 317, 322, 325, 325, 331, 331, 332, 339, 349, 349, 383, 389, 408, 408, 416, 416, 450, 455, 457, 457, 459, 461, 516, 521], "M": [-33, -33, 76, 76, 93, 93, 105, 105, 107, 107, 125, 125, 156, 156, 170, 170, 177, 177, 180, 180, 190, 190, 198, 198, 232, 232, 261, 261, 297, 297, 314, 314, 322, 322, 325, 325, 336, 336, 356, 356, 385, 385, 408, 408, 416, 416, 454, 454, 457, 457, 459, 459, 519, 519], "X": [67, 67, 102, 102, 111, 111, 121, 121, 124, 124, 129, 129, 158, 158, 160, 160, 172, 172, 192, 192, 196, 196, 217, 217, 241, 241, 251, 251, 268, 268, 300, 300, 303, 303, 332, 332, 337, 337, 344, 344, 375, 375, 400, 400, 420, 420, 427, 427, 471, 471, 512, 512, 536, 536], "R": [82, 82, 100, 100, 104, 104, 111, 111, 124, 124, 147, 147, 157, 157, 165, 165, 175, 175, 184, 184, 198, 198, 207, 207, 239, 239, 250, 250, 270, 270, 297, 297, 312, 312, 324, 324, 339, 339, 348, 348, 381, 381, 398, 398, 414, 414, 427, 427, 471, 471, 521, 521, 528, 528]}, "dispersion_cm-1": {"(ζ, 0, 0)": {"ζ = 0": [-18, -16, 0, 0, 0, 52, 98, 98, 119, 127, 127, 136, 146, 170, 171, 177, 177, 179, 187, 199, 201, 209, 210, 234, 240, 244, 245, 283, 285, 286, 287, 287, 305, 305, 323, 331, 331, 348, 352, 359, 379, 392, 407, 407, 412, 416, 437, 447, 456, 468, 484, 512, 525, 551], "ζ = 1/12*": [-21, 13, 27, 29, 34, 57, 96, 100, 114, 127, 130, 139, 146, 169, 169, 176, 177, 180, 188, 200, 200, 207, 209, 234, 240, 243, 245, 281, 283, 286, 287, 291, 305, 306, 324, 331, 331, 347, 349, 359, 379, 393, 393, 407, 416, 425, 435, 447, 458, 469, 484, 513, 524, 551], "ζ = 1/4*": [25, 55, 75, 76, 83, 91, 95, 105, 111, 126, 126, 141, 154, 157, 167, 168, 179, 185, 189, 194, 198, 205, 209, 230, 233, 241, 255, 270, 274, 281, 290, 300, 305, 308, 328, 330, 331, 338, 342, 354, 370, 381, 397, 406, 414, 426, 431, 450, 469, 472, 488, 515, 525, 547], "ζ = 1/2": [67, 67, 102, 102, 111, 111, 121, 121, 124, 124, 129, 129, 158, 158, 160, 160, 172, 172, 192, 192, 196, 196, 217, 217, 241, 241, 251, 251, 268, 268, 300, 300, 303, 303, 332, 332, 337, 337, 344, 344, 375, 375, 400, 400, 420, 420, 427, 427, 471, 471, 512, 512, 536, 536]}, "(ζ, ζ, 0)": {"ζ = 0": [-18, -16, 0, 0, 0, 52, 98, 98, 119, 127, 127, 136, 146, 170, 171, 177, 177, 179, 187, 199, 201, 209, 210, 234, 240, 244, 245, 283, 285, 286, 287, 287, 305, 305, 323, 331, 331, 348, 352, 359, 379, 392, 407, 407, 412, 416, 437, 447, 456, 468, 484, 512, 525, 551], "ζ = 1/4*": [11, 49, 55, 86, 89, 102, 108, 111, 125, 132, 138, 141, 145, 147, 162, 166, 170, 184, 185, 189, 195, 211, 211, 216, 230, 231, 255, 259, 274, 292, 297, 302, 310, 318, 320, 329, 336, 342, 345, 350, 370, 384, 404, 408, 417, 421, 438, 445, 457, 467, 482, 507, 523, 541], "ζ = 1/2": [-33, -33, 76, 76, 93, 93, 105, 105, 107, 107, 125, 125, 156, 156, 170, 170, 177, 177, 180, 180, 190, 190, 198, 198, 232, 232, 261, 261, 297, 297, 314, 314, 322, 322, 325, 325, 336, 336, 356, 356, 385, 385, 408, 408, 416, 416, 454, 454, 457, 457, 459, 459, 519, 519]}, "(0, 0, ζ)": {"ζ = 0": [-18, -18, 0, 0, 0, 52, 98, 98, 119, 127, 127, 136, 146, 170, 170, 177, 177, 179, 187, 199, 199, 209, 209, 210, 240, 244, 245, 283, 283, 287, 287, 295, 305, 305, 331, 331, 334, 352, 359, 365, 389, 407, 407, 412, 416, 416, 447, 456, 456, 468, 484, 487, 522, 525], "ζ = 1/4*": [-37, -37, 37, 37, 52, 62, 96, 96, 105, 127, 127, 132, 157, 166, 166, 170, 177, 177, 183, 200, 203, 203, 209, 209, 241, 245, 257, 282, 282, 285, 285, 292, 306, 306, 331, 331, 337, 351, 360, 365, 390, 407, 407, 407, 416, 416, 450, 456, 456, 466, 483, 484, 523, 525], "ζ = 1/2": [-43, -43, 47, 47, 82, 82, 95, 95, 100, 100, 128, 128, 162, 162, 172, 172, 177, 177, 180, 180, 208, 208, 209, 209, 243, 243, 278, 278, 278, 278, 288, 288, 306, 306, 331, 331, 344, 344, 363, 363, 397, 397, 407, 407, 416, 416, 456, 456, 459, 459, 482, 482, 524, 524]}}, "density_of_states": {"bin_width_cm-1": 40, "percent_of_modes": [1, 4, 10, 11, 13, 9, 6, 9, 11, 4, 9, 5, 3, 4], "percent_imaginary": 0.8}, "mean_frequency_cm-1": null, "zero_point_energy_meV_per_atom": null, "vibrational_entropy_J_per_K_mol_atoms": null, "isochoric_heat_capacity_J_per_K_mol_atoms": null}, "structure": {"cell": {"a": 4.722, "c": 9.682}, "sites": [["Cu", "2a", 0, 0, 0], ["Mg", "2a", 0, 0, 0.3354], ["Pd", "2a", 0, 0, 0.6689], ["F", "4c", 0.1841, 0.1841, 0.174], ["F", "4c", 0.2108, 0.2108, 0.4919], ["F", "4c", 0.2071, 0.2071, 0.8419]], "relaxed_in": "r²SCAN", "starting_structure": "a calculated one from the Alexandria database"}, "ground_state": {"method": "r²SCAN", "program": "our DFT code", "energy_above_hull_meV_per_atom": 39, "magnetic_order": "antiferromagnetic", "kind_of_order_is_decided_in_this_method": false}, "notes_on_the_results": {"notes": ["There are imaginary modes at 4 of the 6 wavevectors that were calculated. The lowest calculated mode is 43i cm⁻¹ at Z. It has 55% of its kinetic energy on F and 31% on Pd, and moves the atoms mostly perpendicular to c. F moves furthest. So the crystal would distort at 0 K, unless zero-point motion prevents it. Heat can make such a structure stable, which harmonic phonons can't show.", "The sums over the modes don't count as values, since they need every mode to be real. With every imaginary mode, which is 0.8% of all, taken as a real one of the same size, the sums over the zone give a mean frequency of 267 cm⁻¹, a zero-point energy of 49.6 meV per atom, and at 298 K an entropy of 24.7 and a heat capacity of 21.3 J/(K·mol of atoms).", "The forces are those of its calculated antiferromagnetic order at 0 K.", "The remaining notes are on the crystal's structure and ground state.", "The magnetic order is undecided, since the lowest states are too close to rank with confidence.", "Without a U, the gap in r²SCAN of a compound with moments on an open d shell can be several times too narrow."]}, "run_times": {"this_property": ["Our DFT code, r²SCAN single point, 74 runs (spin-polarised): from 29 s (18 atoms, 288 k-points) to 3.0 min (36 atoms, 144 k-points) on 16 vCPUs (AMD EPYC), summing to 2.1 h.", "Our DFT code, PBEsol+U single point, 5 runs (18 atoms, spin-polarised): from 11 s (32 k-points, light settings) to 49 s (192 k-points) on 4 vCPUs (AMD EPYC), summing to 2.0 min.", "Our DFT code, PBEsol+U search for the lowest filling of the orbitals, 2 runs (18 atoms, 18 k-points, spin-polarised, light settings): 15 to 50 s each on 4 vCPUs (AMD EPYC).", "Our DFT code, PBEsol+U relaxation (18 atoms, 75 k-points, spin-polarised, 5 steps): 21 s on 16 vCPUs (AMD EPYC).", "Our DFT code, PBEsol+U single point with band energies, 5 runs (18 atoms, 192 k-points, spin-polarised): from 16 s (bands at 15 k-points) to 22 s (bands at 44 k-points) on 16 vCPUs (AMD EPYC), summing to 98 s.", "Our DFT code, PBEsol+U single point with band energies (18 atoms, 192 k-points, bands at 6 k-points, spin-polarised): 57 s on 4 vCPUs (AMD EPYC).", "Our DFT code, PBEsol+U DFPT permittivity and Born charges with their ground state (18 atoms, 64 k-points, further k-points of its own for the field's response, spin-polarised): 87 s on 16 vCPUs (AMD EPYC).", "phonopy, phonon spectrum and thermal properties from given force constants (18 atoms): 3 s on 4 vCPUs (AMD EPYC).", "phonopy, phonon density of states from given force constants (18 atoms): 2 s on 4 vCPUs (AMD EPYC).", "phonopy, phonon dispersion from given force constants (18 atoms): 2 s on 4 vCPUs (AMD EPYC).", "Together these used 35 vCPU-hours."]}}